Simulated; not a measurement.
{"formula": "La2NiCuGe4", "space_group": "Amm2", "property": "surface energy and work function", "of": {"face": "(1 0 0)", "terminations": ["LaNiGe2, with LaCuGe2 at 2.13 Å beneath it as cut", "LaCuGe2, with LaNiGe2 at 2.13 Å beneath it as cut"]}, "method": {"name": "r²SCAN on a slab", "program": "dft", "known_error": "In our r²SCAN tests, work functions were 0.2 eV too low on average and up to 0.7 (37 faces of 16 crystals), and five elements' mean surface energies within 21% of measurement; compounds' are untested."}, "notes": ["The slab has no spin, so any moment that Ni would take up at the face is left out.", "The surface stress is rough: in our test on one face of a metal, it went from 0.8 to 1.9 N/m with the mesh and the thickness.", "The cut breaks 16.2 La–Ge (3.21 to 3.28 Å), 5.4 La–Cu (3.25 Å), 5.4 La–Ni (3.32 Å), 2.7 Cu–Ge (2.48 Å), 2.7 Ge–Ge (2.55 Å) and 2.7 Ni–Ge (2.39 Å) bonds per nm², for the two new faces together.", "The slab's two sides differ, so its energy and stress are their means, and any pair of numbers is in the order of the terminations.", "The slab is bare and stoichiometric. A learned potential (PET-OMat) chose its cut and starting positions, from which r²SCAN relaxed it, with its middle held. A reconstruction may have been missed, and no other thickness was tried."], "structure": {"cell": {"a": 4.252, "b": 4.345, "c": 17.043}, "sites": [["La", "2a", 0, 0, 0], ["La", "2b", 0.5, 0, 0.2154], ["Ni", "2a", 0, 0, 0.794], ["Cu", "2b", 0.5, 0, 0.432], ["Ge", "2a", 0, 0, 0.3569], ["Ge", "2a", 0, 0, 0.655], ["Ge", "2b", 0.5, 0, 0.572], ["Ge", "2b", 0.5, 0, 0.8578]], "relaxed_in": "r²SCAN", "starting_structure": "a calculated one from the Open Quantum Materials Database", "slab": {"atoms": 24, "thickness_A": 12.8, "surface_cell": {"a": 4.35, "b": 8.79, "gamma": 75.7}}}, "values": {"mean_surface_energy_J_per_m2": 1.06, "work_function_eV": [3.79, 3.74], "mean_tensile_surface_stress_averaged_over_directions_N_per_m": 1.9, "outer_atoms_move_out_from_slab_middle_A": [{"La": -0.06, "Ni": -0.18, "Ge": {"least": 0.01, "greatest": 0.11}}, {"La": -0.02, "Cu": -0.07, "Ge": 0.02}]}, "ground_state": {"method": "r²SCAN", "program": "dft", "energy_above_hull_meV_per_atom": 0, "magnetic_order": "none"}, "run_times": {"this_property": ["The learned potential PET-OMat, first guess at the structure, which DFT may not use (8 atoms): 8 s on 4 vCPUs (Intel Xeon).", "The learned potential PET-OMat, screening and relaxations of candidate slabs, 3 runs (at most 112 atoms): from 30 s (1 face) to 3.6 min (13 faces) on 16 vCPUs (AMD EPYC), summing to 5.0 min.", "r²SCAN relaxation in a fixed cell, 4 runs (cell with vacuum): from 57 s (32 atoms, 36 k-points, 7 steps) to 2.5 min (32 atoms, 24 k-points, 5 steps) on 16 vCPUs, summing to 6.3 min.", "r²SCAN single point, 8 runs: from 25 s (8 atoms, 1,456 k-points) to 85 s (32 atoms, 54 k-points, cell with vacuum) on 16 vCPUs, summing to 7.6 min.", "Together these used 5.0 vCPU-hours.", "These runs were for 4 cuts of its faces together."]}}